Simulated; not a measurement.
{"formula": "WSe2", "space_group": "P6_3mc", "property": "lattice thermal conductivity", "of": {"temperature_K": 600}, "method": {"name": "the phonons' Boltzmann equation with three-phonon, four-phonon and isotope scattering, and wave-like tunnelling between branches, on forces from r²SCAN+rVV10", "program": "The DFT code, phono3py 4.13 and FourPhonon 1.3, with our own scripts for the force constants", "known_error": "In our test of r²SCAN+rVV10 near 300 K on 14 crystals of layers or chains, and none of molecules, it was typically a factor of 1.4 from the measured value, and mostly too high."}, "notes": ["The conductivity is a mean over directions, for the perfect lattice as it is at 0 K, whether or not that survives to this temperature.", "The force constants were fitted to the forces in 90 randomly displaced supercells, with Born charges found by perturbation theory with r²SCAN.", "Across weak bonds the value is the least sure: in three layered crystals, other random supercells moved it by 11 to 24%, and the ratio of the best direction to the worst by up to 37%.", "The strongest bonds set the cubic forces' share, which says little of a loosely held atom.", "The carriers' medians are weighted by the heat that each mode carries, and that of the free path needn't be the product of the other two. These medians follow whichever modes still carry the heat, so more scattering can raise them.", "The carriers' speed along a direction is only its part that way, and the figures that name no direction are of the mean.", "Branches are counted from the lowest at each wavevector.", "The phonons' mesh has 675 wavevectors, and a listed mode's share of the heat is that of all its equivalent wavevectors together. The modes nearest Γ also stand for the longer waves that the mesh misses, so their shares, and those of the lowest frequencies, depend on the mesh.", "The grains' walls are taken to scatter every phonon. The values by axis within one grain include tunnelling.", "An element's sites are numbered in the order in which the structure lists them.", "Wavevectors q are in the reciprocal axes of the conventional cell.", "The values leave out spin–orbit coupling.", "The remaining notes are on the crystal's structure and ground state.", "The gap in r²SCAN+rVV10 is typically 20 to 30% too narrow, by our tests."], "caution": "Some of these results are doubtful; see the notes after them.", "structure": {"cell": {"a": 3.303, "c": 26.5}, "sites": [["W", "2b", "1/3", "2/3", 0], ["W", "2b", "1/3", "2/3", 0.2517], ["Se", "2a", 0, 0, 0.0628], ["Se", "2a", 0, 0, 0.4372], ["Se", "2b", "1/3", "2/3", 0.6889], ["Se", "2b", "1/3", "2/3", 0.8145]], "relaxed_in": "r²SCAN+rVV10", "starting_structure": "a calculated one from the Open Quantum Materials Database"}, "values": {"conductivity_W_per_m_K": 19, "conductivity_by_axis_W_per_m_K": {"a": 27, "b": 27, "c": 0.76}, "isotopically_pure_conductivity_W_per_m_K": 19, "conductivity_in_100_nm_grains_W_per_m_K": 10, "conductivity_by_axis_within_one_100_nm_grain_W_per_m_K": {"a": 15, "b": 15, "c": 0.37}, "frequency_below_which_heat_is_carried_in_100_nm_grains_cm-1": {"50%": 77, "90%": 117}, "percent_of_heat_by_the_lowest_three_branches_in_100_nm_grains": 26, "lattice_thermal_diffusivity_mm2_per_s": 9.5, "isochoric_heat_capacity_MJ_per_m3_K": 1.95, "heat_carriers": {"median_free_path_nm": 73, "median_speed_km_per_s": 2.6, "median_lifetime_ps": 24, "percent_of_heat_capacity_that_carries_half_the_heat": 3.6}, "heat_carriers_along_the_best_direction": {"median_speed_km_per_s": 2.3, "median_lifetime_ps": 23, "percent_of_heat_capacity_that_carries_half_the_heat": 2.3}, "heat_carriers_along_the_worst_direction": {"median_speed_km_per_s": 1.1, "median_lifetime_ps": 49, "percent_of_heat_capacity_that_carries_half_the_heat": 0.08}, "frequency_below_which_heat_is_carried_cm-1": {"50%": 70, "90%": 108}, "percent_of_heat_by_frequency_cm-1": {"0 to 40": 20, "40 to 60": 15, "60 to 80": 29, "80 to 100": 20, "100 to 120": 12, "120 to 140": 2, "over 140": 3}, "percent_of_heat_by_branch": {"1": 10, "2": 7, "3": 8, "4": 7, "5": 8, "6": 7, "7 to 36": 54}, "modes_that_carry_the_most_heat": [{"branch": 9, "at": "q = (1/15, 0, 1/3)", "equivalent_wavevectors": 12, "frequency_cm-1": 37, "speed_km_per_s": 4.5, "lifetime_ps": 51, "percent_of_heat": 3.3}, {"branch": 9, "at": "q = (1/15, 0, 0)", "equivalent_wavevectors": 6, "frequency_cm-1": 37, "speed_km_per_s": 4.5, "lifetime_ps": 56, "percent_of_heat": 2.2}, {"branch": 10, "at": "q = (1/15, 0, 1/3)", "equivalent_wavevectors": 12, "frequency_cm-1": 38, "speed_km_per_s": 4.4, "lifetime_ps": 39, "percent_of_heat": 1.6}, {"branch": 9, "at": "q = (1/15, 1/15, 1/3)", "equivalent_wavevectors": 12, "frequency_cm-1": 62, "speed_km_per_s": 4.0, "lifetime_ps": 32, "percent_of_heat": 1.4}, {"branch": 9, "at": "q = (2/15, 0, 1/3)", "equivalent_wavevectors": 12, "frequency_cm-1": 70, "speed_km_per_s": 3.9, "lifetime_ps": 38, "percent_of_heat": 1.3}, {"branch": 10, "at": "q = (2/15, 1/15, 1/3)", "equivalent_wavevectors": 24, "frequency_cm-1": 87, "speed_km_per_s": 3.1, "lifetime_ps": 26, "percent_of_heat": 1.2}, {"branch": 10, "at": "q = (2/15, 0, 1/3)", "equivalent_wavevectors": 12, "frequency_cm-1": 70, "speed_km_per_s": 3.9, "lifetime_ps": 39, "percent_of_heat": 1.2}, {"branch": 12, "at": "q = (2/15, 1/15, 1/3)", "equivalent_wavevectors": 24, "frequency_cm-1": 88, "speed_km_per_s": 3.2, "lifetime_ps": 24, "percent_of_heat": 1.2}], "heat_capacity_weighted_anharmonic_linewidth_percent_of_frequency": 0.5, "cubic_forces_at_classical_thermal_displacements_percent_of_harmonic": 17, "four_phonon_percent_of_heat_carrying_phonons_scattering": 4, "tunnelling_percent_of_conductivity": 0}, "ground_state": {"method": "r²SCAN+rVV10", "program": "dft", "energy_above_hull_meV_per_atom": 5, "magnetic_order": "none"}, "notes_on_the_results": {"notes": ["The conductivity would be 6% higher without four-phonon scattering, and 19% lower in the relaxation-time approximation.", "Our own correction for the longest sound waves, which phono3py's mesh samples poorly, gives 5% of the conductivity.", "By the fitted force constants, the lowest optical mode at Γ is 10 cm⁻¹, moving the atoms mostly perpendicular to c, with 54% of its kinetic energy on W (27% on W2 and 27% on W1) and 46% on Se (12% on Se4 and 12% on Se3); and the lowest mode of the waves that double the cell, at A, is 6 cm⁻¹, moving the atoms mostly perpendicular to c, with 54% of its kinetic energy on W (27% on W2 and 27% on W1) and 46% on Se (12% on Se3 and 12% on Se4). Under 40 cm⁻¹ the fit can be off by tens of cm⁻¹, and can hide a weak instability. A mode can be low because its atoms are heavy, so these shares needn't show which atom is held most loosely.", "In its harmonic spectrum, by frozen waves, a mode at Γ or on the zone's boundary is too soft, beside the calculation's noise, to be sure of its frequency or that it's real.", "The remaining notes are on the crystal's structure and ground state.", "The crystal lies 5 meV per atom above another structure of this formula, a measured one (COD 9012193) in space group P6_3/mmc."]}, "run_times": {"this_property": ["Drawing of randomly displaced supercells: 1 s on 4 vCPUs (AMD EPYC).", "r²SCAN+rVV10 single point, 94 runs: from 10 s (36 atoms, 9 k-points) to 51 s (60 atoms, 10 k-points) on 16 vCPUs, summing to 39 min.", "r²SCAN DFPT permittivity and Born charges with their ground state (12 atoms, 64 k-points, 242-point k-mesh for the density and further k-points of its own for the field's response): 61 s on 16 vCPUs (AMD EPYC).", "phono3py and FourPhonon, phonon Boltzmann transport with three-phonon scattering and randomly sampled four-phonon processes, after a fit of force constants to given forces (12 atoms, 675 three-phonon q-points): 3.6 min on 16 vCPUs (Intel Xeon).", "Together these used 12 vCPU-hours."]}}